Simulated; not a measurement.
{"material": "amorphous SiO₂/largely crystalline HfO₂ with an oxide layer of 50% Dy and 50% Li", "family": "dipole layers between amorphous silica and largely crystalline hafnia", "design": {"dopant": "Li", "codopant": "Dy", "share": 50}, "added_cations_1e14_per_cm2": {"Dy": 3.63, "Li": 3.63}, "method": "Learned potentials made this structure. NEP89 quenched the two films, and PET-MAD relaxed them, and then, with every mass set to 25 u, melted the middle of the stack at 5000 K, held it at 3200 K for 4.5 ps, cooled it to 1400 K in 9 ps and then to 100 K, and relaxed it. r²SCAN in our DFT code at 500 eV (PAW, Γ point, dipole correction) then relaxed it for up to 12 steps, towards 0.12 eV/Å. Atoms tagged 0 stayed where the potentials put them, and those tagged 2 moved as one body. The undoped stacks' and crystalline oxides' values were calculated beforehand in our DFT code, with the same PAW files. A threshold shift is the vacuum step of a blank, which is the same stack with a layer of HfO₂, less this stack's. The learned potential is poor for open 4f shells, so it melted Y in place of Dy, and only the DFT relaxation tells the two apart. There Dy is trivalent, with its 4f electrons held in the core, so their levels are left out of the gap.", "check_against_measurements": "This method missed its check: for six elements, differences between mean shifts were 0.32 V off, where 0.25 was allowed and predicting no change gives 0.44. That supports a large change's direction, and not its size. The other quantities are unchecked. Measured with Dy alone, in other stacks: about −0.25 V from a 1 nm cap, of which an unknown share reached the interface (Van Elshocht et al., Journal of Vacuum Science and Technology B 27, 209, 2009). No measured shift was compared for Li.", "limits": "There is no silicon channel, gate metal or fixed charge, and the layer was put at the interface by hand. The potentials have no explicit long-range electrostatics. PET-MAD's energies favour large dipoles more than r²SCAN's do, so it probably exaggerates differences between layers. The slab's free faces can set its gap. The melt's height is fixed by an assumed volume for each oxide, which the added thickness mostly repeats.", "note": "This is one small glass. Its step scatters from glass to glass by 0.6 to 1.2 V, depending on the layer, so only the mean of many is a prediction. A state's shares are as our DFT code divides it among the atoms, and another division would give other shares.", "caution": "Some of these results are doubtful; see the notes after them.", "zero_of_the_shifts": "The blank only adds HfO₂ to HfO₂, which should shift nothing, yet its vacuum step lies 0.26 ± 0.05 V from that of the stack with no layer, for an unknown cause. So the zero of these shifts is unsure by about that much, and those from the blank were mostly more negative than the measured ones.", "threshold_shift_of_all_cells_V": {"mean": -0.614, "standard_error": 0.071, "cells": 128, "mean_from_the_stack_with_no_layer": -0.349}, "r2SCAN": {"vacuum_step_hafnia_less_silica_eV": -0.43, "slab_gap_eV": 4.012, "highest_filled_state_shares": {"O": 0.96, "Si": 0.0, "Hf": 0.04, "Dy": 0.0, "Li": 0.0}, "lowest_empty_state_shares": {"O": 0.59, "Si": 0.11, "Hf": 0.19, "Dy": 0.1, "Li": 0.01}, "threshold_shift_V": -0.318, "largest_force_left_eV_per_angstrom": 0.087, "dopants": {"Dy": {"effective_coordination_number": 4.78, "oxygen_bond_angstrom": 2.24, "share_of_its_oxygens_on_Si": 0.4, "share_of_its_oxygens_on_Hf": 0.65}, "Li": {"effective_coordination_number": 2.99, "oxygen_bond_angstrom": 1.975, "share_of_its_oxygens_on_Si": 0.45, "share_of_its_oxygens_on_Hf": 0.64}}, "Si_O_Si_bridges": 40, "oxygens_on_one_Si": 16, "O_O_bonds": 0}, "structure_from_the_learned_potentials": {"cell_angstrom": [10.5, 10.5, 28.0], "elements": "O Si Si O Si Si O O O O O O O O Si Si O Si O O Si O Si O O O O O O O O O Si Si Si Si O Si O O O O O O O O O Si Si Si O O Si O Si Si Si O O Si O Si O O O O O O O O Si O O O O Hf O Hf Hf O O Hf O O Hf O O O O O O O O O Hf O O O O Hf Hf O Hf Hf Hf O O Hf O Hf O O Hf Hf Hf O Hf O Hf Hf O Hf O O O O O O O O O O O O Hf O O Hf O O Hf Hf O O O Dy Li Dy O Dy O Li O O Li O Li O Dy O", "tags": "0011110101001001111010101000011110000011100111111000010001011110000010012121122121112112222211121212122112222122222112121111111221211112222112121111111111111111", "positions_angstrom": [[3.792, 8.636, 7.569], [7.759, 6.128, 5.836], [10.007, 1.464, 9.491], [5.22, 9.322, 12.434], [1.306, 9.219, 9.077], [0.597, 9.513, 12.738], [2.529, 9.743, 5.64], [4.199, 5.107, 9.792], [0.84, 8.974, 7.443], [9.303, 7.266, 9.229], [9.82, 1.981, 7.972], [0.315, 0.647, 5.952], [1.322, 7.829, 9.852], [5.934, 2.507, 5.546], [5.158, 8.145, 8.31], [5.361, 0.374, 12.881], [6.768, 1.126, 12.404], [3.197, 0.85, 8.976], [4.17, 1.182, 12.112], [5.305, 6.587, 7.928], [9.513, 4.008, 10.807], [7.894, 6.068, 7.447], [4.249, 5.391, 11.442], [7.062, 10.428, 5.5], [6.336, 2.343, 10.079], [6.581, 5.103, 5.388], [7.075, 1.338, 7.698], [5.059, 8.904, 5.263], [7.426, 7.683, 5.427], [5.104, 8.254, 9.895], [1.251, 7.997, 12.787], [6.509, 10.323, 9.78], [7.484, 1.936, 11.188], [0.003, 4.905, 5.975], [1.467, 10.311, 6.725], [2.9, 5.617, 5.769], [6.392, 8.9, 7.568], [5.436, 4.038, 5.853], [2.652, 5.538, 11.81], [7.276, 8.057, 11.545], [8.643, 1.065, 10.35], [0.161, 3.307, 5.822], [8.515, 2.015, 5.649], [4.935, 6.786, 11.909], [1.624, 0.15, 12.124], [0.02, 2.762, 10.334], [2.785, 1.832, 10.213], [9.149, 3.548, 15.34], [6.123, 1.116, 8.959], [7.073, 1.446, 6.079], [10.377, 5.223, 7.574], [4.625, 1.343, 8.277], [3.629, 8.592, 5.933], [8.824, 4.677, 9.514], [6.535, 8.962, 5.929], [9.963, 1.967, 6.352], [4.356, 5.309, 8.193], [2.115, 2.742, 12.611], [9.2, 5.596, 5.254], [2.576, 1.44, 11.823], [2.763, 9.867, 9.537], [5.674, 8.127, 11.42], [0.151, 10.414, 9.504], [1.372, 5.433, 5.301], [4.016, 4.548, 5.182], [2.956, 5.472, 7.395], [5.168, 4.098, 7.469], [2.117, 0.875, 7.799], [9.205, 10.138, 16.983], [3.246, 7.139, 5.361], [9.157, 5.873, 8.427], [3.549, 0.993, 18.168], [4.276, 7.369, 22.818], [0.198, 3.589, 14.765], [0.778, 10.183, 22.773], [6.045, 7.926, 18.345], [4.404, 9.02, 19.146], [0.778, 3.563, 21.283], [4.278, 8.815, 21.296], [7.725, 3.663, 19.168], [6.03, 4.978, 20.801], [2.398, 2.983, 18.474], [8.001, 4.384, 14.562], [2.734, 4.665, 17.541], [4.277, 3.562, 21.285], [8.843, 7.485, 16.149], [1.229, 1.987, 17.343], [6.03, 10.228, 20.811], [0.777, 4.928, 22.758], [7.776, 10.182, 22.772], [7.78, 4.93, 22.758], [2.528, 4.977, 20.802], [10.372, 6.509, 18.437], [7.061, 6.822, 14.194], [2.608, 9.355, 18.142], [7.775, 2.125, 22.814], [8.837, 1.953, 15.607], [7.775, 7.369, 22.817], [3.07, 5.474, 14.865], [6.027, 6.225, 22.388], [7.452, 0.402, 16.199], [4.276, 2.123, 22.816], [0.778, 8.816, 21.298], [2.116, 3.867, 14.27], [5.978, 4.66, 18.598], [2.528, 2.448, 21.001], [9.528, 7.702, 21.006], [7.778, 8.816, 21.297], [9.526, 10.228, 20.816], [7.413, 5.942, 15.943], [6.027, 7.702, 21.005], [2.527, 10.229, 20.814], [9.527, 6.223, 22.388], [9.526, 0.981, 22.397], [2.527, 6.224, 22.388], [3.032, 2.527, 15.312], [9.458, 4.803, 18.671], [0.778, 2.125, 22.813], [9.468, 8.266, 17.984], [6.027, 0.977, 22.395], [5.708, 4.788, 16.594], [3.896, 6.037, 16.624], [5.019, 4.22, 12.172], [6.341, 9.841, 17.525], [0.657, 3.773, 19.197], [4.82, 6.28, 18.669], [5.029, 0.435, 14.45], [9.527, 2.45, 21.002], [4.282, 10.181, 22.77], [9.724, 9.194, 11.899], [4.279, 4.928, 22.758], [2.773, 7.54, 17.38], [7.474, 6.139, 18.152], [7.324, 9.732, 14.67], [1.123, 6.644, 11.395], [9.528, 4.977, 20.801], [6.026, 2.449, 21.002], [7.776, 3.564, 21.284], [2.528, 7.703, 21.006], [4.501, 3.265, 19.159], [4.015, 1.058, 16.063], [2.527, 0.979, 22.396], [7.87, 8.542, 19.151], [0.778, 7.369, 22.817], [0.062, 9.875, 14.206], [5.523, 0.971, 18.941], [4.734, 2.84, 11.018], [0.329, 0.724, 15.969], [0.759, 9.044, 18.826], [8.598, 8.307, 13.895], [5.873, 1.675, 16.812], [1.87, 6.154, 18.72], [9.091, 4.425, 16.729], [8.299, 3.265, 11.666], [6.636, 4.909, 13.196], [2.517, 10.156, 16.262], [5.869, 8.321, 14.771], [5.654, 7.383, 16.418], [8.444, 9.098, 10.091], [10.289, 5.161, 11.632]]}, "structure_after_r2SCAN": {"cell_angstrom": [10.5, 10.5, 28.0], "elements": "O Si Si O Si Si O O O O O O O O Si Si O Si O O Si O Si O O O O O O O O O Si Si Si Si O Si O O O O O O O O O Si Si Si O O Si O Si Si Si O O Si O Si O O O O O O O O Si O O O O Hf O Hf Hf O O Hf O O Hf O O O O O O O O O Hf O O O O Hf Hf O Hf Hf Hf O O Hf O Hf O O Hf Hf Hf O Hf O Hf Hf O Hf O O O O O O O O O O O O Hf O O Hf O O Hf Hf O O O Dy Li Dy O Dy O Li O O Li O Li O Dy O", "tags": "0011110101001001111010101000011110000011100111111000010001011110000010012121122121112112222211121212122112222122222112121111111221211112222112121111111111111111", "positions_angstrom": [[3.792, 8.636, 7.569], [7.759, 6.128, 5.836], [9.996, 1.476, 9.501], [5.124, 9.32, 12.403], [1.302, 9.227, 9.076], [0.635, 9.426, 12.713], [2.529, 9.743, 5.64], [4.208, 5.064, 9.766], [0.84, 8.974, 7.443], [9.302, 7.273, 9.205], [9.82, 1.981, 7.972], [0.315, 0.647, 5.952], [1.329, 7.828, 9.81], [5.934, 2.507, 5.546], [5.158, 8.145, 8.31], [5.325, 0.362, 12.873], [6.716, 1.12, 12.374], [3.198, 0.85, 8.975], [4.084, 1.177, 12.191], [5.305, 6.587, 7.928], [9.496, 4.033, 10.826], [7.894, 6.068, 7.447], [4.111, 5.423, 11.394], [7.062, 10.428, 5.5], [6.327, 2.344, 10.067], [6.581, 5.103, 5.388], [7.075, 1.338, 7.698], [5.059, 8.904, 5.263], [7.426, 7.683, 5.427], [5.083, 8.282, 9.881], [1.53, 8.074, 12.855], [6.515, 10.324, 9.763], [7.468, 1.927, 11.18], [0.003, 4.905, 5.975], [1.467, 10.311, 6.725], [2.9, 5.617, 5.769], [6.392, 8.9, 7.568], [5.436, 4.038, 5.853], [2.52, 5.688, 11.58], [7.235, 8.106, 11.525], [8.647, 1.038, 10.378], [0.161, 3.307, 5.822], [8.515, 2.015, 5.649], [4.903, 6.772, 11.855], [1.522, 0.179, 12.092], [-0.006, 2.783, 10.33], [2.801, 1.834, 10.207], [8.829, 3.4, 15.1], [6.118, 1.12, 8.956], [7.073, 1.446, 6.079], [10.377, 5.223, 7.574], [4.625, 1.343, 8.277], [3.629, 8.592, 5.933], [8.814, 4.691, 9.515], [6.535, 8.962, 5.929], [9.963, 1.967, 6.352], [4.356, 5.309, 8.193], [1.975, 2.775, 12.497], [9.2, 5.596, 5.254], [2.513, 1.45, 11.81], [2.762, 9.873, 9.538], [5.624, 8.131, 11.407], [0.144, 10.423, 9.503], [1.372, 5.433, 5.301], [4.016, 4.548, 5.182], [2.956, 5.472, 7.395], [5.168, 4.098, 7.469], [2.117, 0.875, 7.799], [8.744, 10.034, 16.766], [3.246, 7.139, 5.361], [9.157, 5.873, 8.427], [3.218, 0.879, 17.964], [3.906, 7.212, 22.54], [-0.142, 3.437, 14.517], [0.408, 10.027, 22.495], [5.676, 7.829, 18.072], [4.048, 8.867, 18.883], [0.408, 3.407, 21.005], [3.908, 8.658, 21.018], [7.364, 3.515, 18.9], [5.66, 4.822, 20.524], [2.051, 2.955, 18.185], [7.666, 4.22, 14.339], [2.381, 4.623, 17.229], [3.907, 3.406, 21.007], [8.59, 7.343, 15.909], [1.083, 2.005, 16.844], [5.66, 10.072, 20.534], [0.407, 4.772, 22.48], [7.406, 10.026, 22.495], [7.41, 4.773, 22.48], [2.158, 4.82, 20.524], [10.03, 6.415, 18.198], [6.856, 6.681, 13.959], [2.311, 9.274, 17.835], [7.405, 1.968, 22.536], [8.5, 1.814, 15.39], [7.405, 7.213, 22.539], [2.707, 5.47, 14.58], [5.657, 6.068, 22.11], [7.018, 0.311, 15.905], [3.906, 1.966, 22.538], [0.408, 8.66, 21.02], [1.82, 3.78, 14.201], [5.634, 4.512, 18.31], [2.158, 2.292, 20.723], [9.158, 7.546, 20.729], [7.408, 8.659, 21.019], [9.156, 10.072, 20.539], [7.118, 5.783, 15.709], [5.657, 7.545, 20.727], [2.157, 10.073, 20.536], [9.157, 6.067, 22.11], [9.156, 0.825, 22.119], [2.157, 6.068, 22.11], [3.035, 2.561, 15.062], [9.076, 4.719, 18.421], [0.408, 1.968, 22.535], [9.112, 8.169, 17.724], [5.657, 0.821, 22.117], [5.392, 4.682, 16.305], [3.604, 5.973, 16.319], [4.809, 4.226, 12.151], [5.89, 9.748, 17.219], [0.267, 3.602, 18.894], [4.498, 6.152, 18.362], [5.096, 0.456, 14.471], [9.157, 2.293, 20.725], [3.912, 10.024, 22.492], [9.923, 8.761, 11.759], [3.909, 4.772, 22.481], [2.471, 7.463, 17.063], [7.17, 5.978, 17.899], [7.15, 9.558, 14.401], [0.969, 6.813, 11.435], [9.158, 4.82, 20.523], [5.656, 2.293, 20.724], [7.406, 3.408, 21.006], [2.158, 7.546, 20.728], [4.127, 3.169, 18.881], [3.739, 1.021, 15.915], [2.157, 0.823, 22.118], [7.488, 8.422, 18.865], [0.408, 7.213, 22.539], [-0.174, 9.824, 14.036], [5.206, 0.896, 18.728], [4.66, 2.891, 10.941], [-0.073, 0.567, 15.843], [0.408, 9.029, 18.382], [8.449, 8.127, 13.74], [5.591, 1.676, 16.72], [1.474, 6.136, 18.261], [8.792, 4.297, 16.477], [8.273, 3.258, 11.64], [6.414, 4.894, 13.024], [2.259, 10.098, 15.975], [5.679, 8.171, 14.489], [5.365, 7.27, 16.132], [8.444, 9.077, 10.062], [10.219, 5.203, 11.671]]}, "notes_on_the_results": {"known_limit": "Where our DFT code holds a lanthanide's 4f shell in the core, it uses pslibrary's PAW files with an added f projector. That projector was set by agreement with VASP, so a repeat in VASP isn't wholly independent. "}, "run_times": ["melt and quench of 2 cells with the learned potential PET-MAD, 64 runs (160 atoms): 2,082 to 7,195 s each on 4 vCPUs (AMD EPYC, Intel Xeon).", "r²SCAN relaxation in our DFT code, 128 runs (160 atoms): 103 to 866 s each on 16 vCPUs (AMD EPYC, Intel Xeon).", "HSE06 single point in our DFT code, 4 runs (160 atoms): 633 to 886 s each on 16 vCPUs (AMD EPYC, Intel Xeon)."]}